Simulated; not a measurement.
{"formula": "CoPtTeO6", "space_group": "P4_2nm", "property": "relaxed structure and formation energy", "method": {"name": "r²SCAN+U (U = 2.3 eV on Co)", "program": "dft", "known_error": "On oxides and halides with a U in our tests, it missed measured formation enthalpies by 0.03 eV per atom and volumes by 1% on average. Its competing phases and elements may have used any of our builds. Put on one zero, their energies agreed within 0.13 meV per atom in nine of ten, but about one magnetic run in fifty ended in another state."}, "notes": ["A learned potential took the relaxation's first steps, and DFT finished it. No distortion of lower symmetry was looked for, except any that an order of spins or orbitals brings, so the crystal may be unstable against one.", "The values with spin–orbit coupling rest on a further run, with no atom moved and the spins started along c. All the others leave it out.", "The hull is built from a list of measured and predicted phases of these elements, in the same method. Most of those were relaxed by a learned potential and then loosely by DFT, which in a few left the potential's cell as it was.", "The energies of the metals with a U, and of O₂, F₂ and Cl₂, each have a shift that is fitted to measured formation enthalpies.", "A label such as O1 counts that element's sites, in the structure's order.", "The formation energy is relative to Co's fitted energy, fcc Pt, trigonal Te and O₂'s fitted energy.", "Our list of phases has no other structure of this formula, so none was compared.", "Its gap is called direct or indirect in the zone of the magnetic cell, which is twice as large as the crystal's primitive cell and folds its bands.", "In our tests on oxides, the gap in r²SCAN with a U missed measured ones by 0.5 eV on average, and was about as often too wide as too narrow.", "r²SCAN+U can choose the wrong magnetic order, or give one to a crystal that really has none."], "caution": "Some of these results are doubtful; see the notes after them.", "structure": {"cell": {"a": 4.597, "c": 9.331}, "sites": [["Co", "2a", 0, 0, 0], ["Pt", "2a", 0, 0, 0.3338], ["Te", "2a", 0, 0, 0.669], ["O", "4c", 0.1897, 0.1897, 0.5045], ["O", "4c", 0.1923, 0.1923, 0.8286], ["O", "4c", 0.1995, 0.1995, 0.1682]], "relaxed_in": "r²SCAN+U (U = 2.3 eV on Co)", "before_relaxation": {"source": "a calculated one from the Alexandria database", "space_group": "P4_2nm", "cell": {"a": 4.649, "c": 9.44}, "sites": [["Co", "2a", 0, 0, 0], ["Pt", "2a", 0, 0, 0.334], ["Te", "2a", 0, 0, 0.6692], ["O", "4c", 0.1909, 0.1909, 0.504], ["O", "4c", 0.1915, 0.1915, 0.8309], ["O", "4c", 0.1974, 0.1974, 0.1674]]}}, "values": {"formation_energy_eV_per_atom": -1.087, "energy_above_hull_meV_per_atom": 0, "band_gap_eV": 0.87, "gap_is_direct": false, "least_direct_gap_eV": 1.0, "density_g_per_cm3": 8.05, "volume_Å3_per_atom": 10.95, "magnetic_order": "antiferromagnetic", "kind_of_order_is_decided_in_this_method": true, "net_moment_μB_per_formula_unit": 0.0, "formation_energy_with_spin_orbit_eV_per_atom": -1.092, "band_gap_with_spin_orbit_eV": 0.89, "dimensions_of_bonding": 3, "is_polar": true, "nearest_neighbours_Å": {"Te–O": 1.94, "Pt–O": 2.0, "Co–O": 2.02}, "neighbours": {"Co": "6 O (2 at 2.02, 2 at 2.03 and 2 at 2.04 Å) [CoO₆ octahedron, angles 76 to 102°]", "Pt": "6 O (2 at 2.00, 2 at 2.01 and 2 at 2.02 Å) [PtO₆ octahedron, angles 76 to 102°]", "Te": "6 O (2 at 1.94, 2 at 1.95 and 2 at 1.97 Å) [TeO₆ octahedron, angles 78 to 101°]", "O1": "1 Te at 1.97 Å, 1 Pt at 2.01 Å and 1 Co at 2.02 Å", "O2": "1 Te at 1.94 Å, 1 Pt at 2.00 Å and 1 Co at 2.03 Å", "O3": "1 Te at 1.95 Å, 1 Pt at 2.02 Å and 1 Co at 2.04 Å"}, "shortest_distances_of_other_pairs_Å": {"Co–Pt": 3.11}, "lowest_mixture_of_other_formulas": [{"formula": "CoTeO4", "space_group": "P2_1/c", "share_of_atoms": 0.667, "formation_energy_eV_per_atom": -1.258, "structure_is_from": "the Materials Project"}, {"formula": "PtO2", "space_group": "Pnnm", "share_of_atoms": 0.333, "formation_energy_eV_per_atom": -0.724, "structure_is_from": "the Materials Project"}], "energy_above_that_mixture_meV_per_atom": -7}, "notes_on_the_results": {"notes": ["Through its 6 O, Co shares edges with 1 Pt and 1 Te, and corners with 4 Pt and 4 Te. Through its 6 O, Pt shares edges with 1 Co and 1 Te, and corners with 4 Co and 4 Te. Through its 6 O, Te shares edges with 1 Co and 1 Pt, and corners with 4 Co and 4 Pt.", "Occupations of the d shells' natural orbitals, out of 1 for each spin, with U = 2.3 eV on Co: Co, majority 1.00, 0.99 × 2, 0.98, 0.97 and minority 0.98 × 2, 0.13, 0.12, 0.05.", "The electrons with a U may settle in several states, and this is the lowest that a search found in this cell."]}, "run_times": {"relaxation_and_ground_state": ["The learned potential PET-OMat, first guess at the structure, which DFT may not use (18 atoms): 15 s on 4 vCPUs (AMD EPYC).", "r²SCAN+U single point, 12 runs: from 17 s (18 atoms, 100 k-points, light settings) to 57 s (18 atoms, 486 k-points) on 4 vCPUs (AMD EPYC), summing to 6.6 min.", "r²SCAN+U single point, 8 runs (spin-polarised): from 21 s (36 atoms, 75 k-points, light settings) to 64 s (36 atoms, 96 k-points) on 16 vCPUs (AMD EPYC), summing to 5.2 min.", "r²SCAN+U search for the lowest filling of the orbitals, 2 runs (spin-polarised, light settings): 23 s (36 atoms, 8 k-points) and 87 s (18 atoms, 16 k-points) on 4 vCPUs (AMD EPYC).", "r²SCAN+U relaxation, 3 runs (18 atoms): from 13 s (192 k-points, 2 steps) to 24 s (100 k-points, spin-polarised, 6 steps) on 16 vCPUs (AMD EPYC), summing to 57 s.", "r²SCAN+U single point with band energies, 3 runs (36 atoms, spin-polarised): from 35 s (32 k-points, bands at 14 k-points) to 2.9 min (96 k-points, bands at 87 k-points) on 16 vCPUs (AMD EPYC), summing to 4.5 min.", "r²SCAN+U+SOC single point with band energies (36 atoms, 32 k-points, bands at 14 k-points): 8.2 min on 16 vCPUs (AMD EPYC).", "Together these used 5.6 vCPU-hours."]}}